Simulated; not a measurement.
{"formula": "TlInS", "space_group": "P2_1/m", "property": "plasma frequency and Fermi velocity", "method": {"name": "r²SCAN+rVV10", "program": "The DFT code and BoltzTraP2 26.3.1", "known_error": "In our tests on 28 metals, its plasma frequencies missed the measured ones by 13% in the median and were mostly too high, most of all in the magnets Fe and FeSn, at 1.7 and 2.6 times the measured."}, "caution": "Some of these results are doubtful; see the notes after them.", "structure": {"cell": {"a": 5.269, "b": 4.032, "c": 7.836, "beta": 92.46}, "sites": [["Tl", "2e", 0.2164, 0.25, 0.3848], ["In", "2e", 0.7995, 0.25, 0.0725], ["S", "2e", 0.497, 0.25, 0.7972]], "relaxed_in": "r²SCAN+rVV10", "starting_structure": "a calculated one from the Alexandria database"}, "values": {"plasma_frequency_eV": null, "rms_fermi_velocity_1e5_m_per_s": null, "resistivity_times_mean_free_path_1e-16_ohm_m2": null}, "ground_state": {"method": "r²SCAN+rVV10", "program": "dft", "energy_above_hull_meV_per_atom": 56, "magnetic_order": "none"}, "notes_on_the_results": {"notes": ["BoltzTraP2 interpolated the bands from 2508 irreducible k-points. The sums over the Fermi surface are at 300 K, without spin–orbit coupling. The plasma frequency is Drude's, unscreened. All electrons are taken to have one mean free path λ, which isn't calculated. Correlations that make electrons heavier are left out. The figures below failed a check, so they are only a guide, and aren't given as values.", "The plasma frequency is 0.24 eV at 27° from a, 0.19 at 5° from [101] and 0.18 along b, with a root mean square of 0.21. The root-mean-square velocity is 2.57 × 10⁵ m/s. On their own k-mesh, these sums have 0.007 states per eV and atom at the Fermi level.", "The resistivity times λ is 2500 × 10⁻¹⁶ Ω m² at 25° from a, 3400 along b and 4300 at 7° from [101], with a harmonic mean of 3200. A product of over 999 isn't given as a value, since it is only rough, and the k-mesh's noise can make it far too low.", "With under 0.02 states per eV and atom at the Fermi level the sums are unsure, since the k-meshes may miss or misjudge such small pockets of carriers. The valence and conduction bands overlap by next to nothing, if at all, so the number of carriers depends strongly on the temperature.", "A plasma frequency under 0.2 eV may be mostly the k-mesh's noise.", "The remaining notes are on the crystal's structure and ground state.", "The ground state's bands, in r²SCAN+rVV10, touch or overlap only slightly, and that functional can close a real gap."]}, "run_times": {"this_property": ["r²SCAN+rVV10 single point with band energies, 7 runs (6 atoms, 140 k-points): from 3 s (bands at 130 k-points) to 15 s (bands at 320 k-points) on 16 vCPUs, summing to 67 s.", "BoltzTraP2, band interpolation and Boltzmann transport, 4 runs (6 atoms, 3 bands): from 2 s (330 irreducible k-points) to 26 s (2,508 irreducible k-points) on 4 vCPUs (AMD EPYC), summing to 38 s.", "Together these used 20 vCPU-minutes."]}}